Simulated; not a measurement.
{"formula": "PtAg3Au4", "space_group": "I4/mmm", "property": "Bader charges", "method": {"name": "r²SCAN, with Bader's analysis of the density", "program": "our DFT code", "known_error": "In our tests on over 100 crystals, our DFT code's and VASP's mean charges of an element differed by 0.01 e in the median, and by about 0.3 e at most, in perchlorates, where our DFT code's match a calculation with all the electrons."}, "notes": ["Sites are numbered by element in the order of the structure's list, and are given only where an element's atoms differ by 0.05 e or more.", "A Bader charge is not an oxidation state: in a salt it's usually smaller, and in an alloy it also counts how the atoms share the space.", "Our own script averages the atoms' charges, and gives any maximum of the density on a bond between two like atoms of a non-metal or metalloid to those atoms.", "Electrons between the atoms, as in an electride, count as an atom's unless the density has a maximum there.", "The values leave out spin–orbit coupling."], "values": {"mean_charges_e": {"Pt": -0.21, "Ag": 0.26, "Au": -0.14}, "charges_of_unlike_sites_e": {"Ag1": 0.32, "Ag2": 0.23}, "mean_basin_volumes_Å3": {"Pt": 17.9, "Ag": 15.3, "Au": 18.2}}, "structure": {"cell": {"a": 4.126, "c": 16.054}, "sites": [["Pt", "2a", 0, 0, 0], ["Ag", "2b", 0, 0, 0.5], ["Ag", "4e", 0, 0, 0.2493], ["Au", "8g", 0, 0.5, 0.1232]], "relaxed_in": "r²SCAN", "starting_structure": "a calculated one from the Alexandria database"}, "ground_state": {"method": "r²SCAN", "program": "our DFT code", "energy_above_hull_meV_per_atom": 18, "magnetic_order": "none"}, "run_times": {"this_property": ["Our DFT code, r²SCAN single point with Bader charges (8 atoms, 675 k-points): 21 s on 4 vCPUs (AMD EPYC)."]}}